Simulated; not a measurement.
{"formula": "Ca2AlRuO6", "space_group": "P4/mmm", "property": "magnetocrystalline anisotropy and orbital moments", "method": {"name": "r²SCAN with spin–orbit coupling, in the projected form, by second variation", "program": "dft", "known_error": "On insulators with first-row d³ or high-spin d⁵ ions in our tests, it missed the measured anisotropy by up to 0.35 meV per magnetic atom. On eight of those in the DFT code, second variation missed by up to 0.13 meV, which was half of that crystal's measured value, and gave the wrong sign for one with a tiny anisotropy. r²SCAN has no unique form for spins that can tilt. On 60 random magnets with small cells, in the DFT code but with older PAW data and coarser k-meshes, the spin–orbit part in its multicollinear form, which we trust less, differed from the projected form's by a median of 21%, and had the other sign for 6. In the projected form, second variation came within 10% of self-consistent runs for 56 of the 58 of those that had both."}, "notes": ["With 4d and 5d ions we have set three insulators against measurements, whose sizes are uncertain by a factor of two or three. For SrRu₂O₆ and NaOsO₃ r²SCAN gave the measured easy axis, but a smaller size, by up to about five times, or fifteen with canting left out. For (NH₄)₂ReF₆, with rubidium standing in for its ammonium, it gave about twice the size that a powder's susceptibility suggests, and the other sign.", "The anisotropy is for 0 K, and includes the dipolar energy. We haven't tested the orbital moments against measurements.", "An element's sites are numbered as they come in the structure.", "The remaining notes are on the crystal's structure and ground state.", "r²SCAN can choose the wrong magnetic order, or give one to a crystal that really has none."], "caution": "Some of these results are doubtful; see the notes after them.", "values": {"anisotropy_constant_MJ_per_m3": 0.26, "anisotropy_energy_meV_per_magnetic_atom": 0.18, "easy_axis": "c", "direction_is_clear_of_the_known_error": false, "orbital_moments_μB": {"spins along c": {"Ru": -0.014, "O3": 0.006}, "spins along a": {"Ru": -0.018, "O3": 0.003}}}, "structure": {"cell": {"a": 5.359, "c": 3.788}, "sites": [["Ca", "2e", 0, 0.5, 0.5], ["Al", "1a", 0, 0, 0], ["Ru", "1c", 0.5, 0.5, 0], ["O", "1b", 0, 0, 0.5], ["O", "1d", 0.5, 0.5, 0.5], ["O", "4j", 0.2479, 0.2479, 0]], "relaxed_in": "r²SCAN", "starting_structure": "a calculated one from the Alexandria database"}, "ground_state": {"method": "r²SCAN", "program": "dft", "energy_above_hull_meV_per_atom": 60, "magnetic_order": "antiferromagnetic"}, "notes_on_the_results": {"notes": ["In the calculated order, spins are opposed in all of the Ru–Ru pairs at 3.79 Å and in all at 5.36 Å. The real crystal's pattern can be another.", "Spin–orbit coupling is added to the collinear state by second variation. In r²SCAN the spin moments within atomic spheres are Ru ±1.35, O3 ±0.13 μB. Without spin–orbit coupling, and on a rough k-mesh, the gap is about 1.3 eV.", "The easy axis comes out as c. Spins at right angles to it, along a, cost 0.179 meV per magnetic atom more, so K = 0.264 MJ/m³, to within about 0.009 from the k-points and their smearing. In our tests on insulators semilocal functionals have missed by as much as this K, so which direction is easiest is in some doubt.", "In meV per magnetic atom, the energy along a less that along c is made of +0.195 from spin–orbit coupling in second variation and −0.016 from the dipolar fields between the atoms (without a sample's shape). Half the change in each element's spin–orbit energy is Ca −0.003, Al +0.000, Ru +0.093, O +0.070. That splits what two elements cause together equally between them, and would add up to the first part if second order were exact.", "Orbital moments are means over a site's atoms, projected on orthogonalised (Löwdin) atomic orbitals, in second variation, and positive where parallel to the atom's spin.", "The dipolar part is summed over the spin density of the run without spin–orbit coupling. It leaves out each atom's field on itself, taking an atom to be all the points that lie nearest to it.", "In its projected form, r²SCAN sees the spin density only along the direction that is being tested, so a tilt of the spins away from that direction has no exchange field.", "The finest k-mesh has 360 points, with a smearing of 0.05 eV. The directions are compared by their free energies at that smearing. The PAW data and the cutoff, of 594 eV, are the defaults of the DFT code.", "The remaining notes are on the crystal's structure and ground state.", "Without a U, the gap in r²SCAN of a compound with moments on an open d shell can be several times too narrow.", "The ground state leaves out spin–orbit coupling, which is strong on Ru, and can change or remove the moments, and with them the order and any gap."]}, "run_times": {"this_property": ["r²SCAN single point (20 atoms, 45 k-points, spin-polarised): 15 s on 4 vCPUs (Intel Xeon).", "NumPy and SciPy, dipolar sum over the spin density: 12 s on 4 vCPUs (Intel Xeon).", "r²SCAN single point with force-theorem magnetic anisotropy, continued from the converged state (20 atoms, 45 k-points, 360-point k-mesh for the non-self-consistent bands, spin-polarised): 2.3 min on 4 vCPUs (Intel Xeon).", "Together these used 11 vCPU-minutes."]}}